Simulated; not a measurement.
{"material": "amorphous AlN", "defect": "interstitial Na", "method": "These results are calculated by density functional theory, in the hybrid HSE06 unless a key names another functional. The film is modelled by 6 periodic cells, with no surface, which were chosen from 12 for a low energy and a wide gap. First the learned potential PET-MAD-S 1.6 quenched them from the melt at about 100 K/ps, with springs to keep hot anions from pairing. r²SCAN then aged each by keeping whichever of over 100 local disturbances lowered it, and r²SCAN+rVV10 relaxed it to zero stress. Plain r²SCAN then relaxed its atoms once more. Each site is a random hollow of a cell. The film only relaxes about the defect, and isn't melted or annealed with it, so an impurity that was there during growth may be bonded otherwise. The search can move the defect by a bond or more, and to another place at each charge. Our plane-wave PAW DFT code relaxed each charge at fixed volume and spin, first in r²SCAN (500 eV) from distorted starts and from the neighbouring charges' structures, and then in HSE06 (450 eV) from the best of those, at the k-point (¼, ¼, ¼), with Γ too for the band edges. Spin–orbit coupling and zero-point motion are left out. Charged cells have Kumagai and Oba's correction, and vertical levels that of Gake et al., both in our own code, with the film's dielectric constants from perturbation theory in r²SCAN, at Γ in one to three of its cells.", "known_error": "In our tests, mostly on vacancies, H and main-group guests in oxides and nitrides, a site's thermodynamic level in HSE06 moved by 0.05 eV in VASP at the same structures (root mean square), by 0.2 in a cell four times as large, and by 0.2 with 60% more starts, which moved a mean of six sites by 0.1. Most hardly moved, and a few by 1 eV or more. Those starts moved HSE06's vertical levels by 0.4 eV, and formation energies in both HSE06 and r²SCAN by 0.2, apart from two sites in Si₃N₄. Where we compared them, HSE06's gaps of such cells lay from about 1.5 eV under measured ones (SiO₂ and AlN) to about 1 over (Nb₂O₅), so whether a level near an edge is in a real film's gap isn't settled.", "check_against_measurements": "We found no measured level of an identified defect in an amorphous nitride. In HSE06, eleven vertical levels in amorphous oxides were 0.9 eV from measured absorption, photoemission and detrapping energies (root mean square), which misses our bar of 0.6, though an absorption also has the attraction that these leave out. The error in a change was 1.2 eV, against 2.1 for predicting none. HSE06's thermodynamic levels in two silicate glasses failed against redox potentials in melts: under 80% of pairs were in order, and changes were worse than predicting none. A melt compensates each charge and these cells don't, and the errors follow the defect's charge, by about 1 eV for each unit.", "definitions": "A level is the Fermi level at which two relaxed charges are equal in energy, whatever barrier lies between them. A vertical level keeps the atoms of its first charge, and has no attraction between electron and hole. Each method's edges are its own highest filled and lowest empty levels of the same cell with nothing added. They can be tail states, and they and the film's own traps can lie on the miscoordinated atoms that a fast quench leaves. U is the level at which a charge gains an electron less that at which it loses one. It is given only at sites where every carrier is on or beside the defect, and the spin on the Na changes in both steps with no bond between anions made or broken, so its mean needn't be the difference of the mean levels. A carrier counts as spread if under about half of it lies in a sphere of 15 atoms' volume. So small a cell can't hold a shallow, hydrogen-like state. A state with no unpaired electron is spin-restricted. Each method has its own state of each charge, which is the lowest that it found, except that one with a spread carrier has to be 0.7 eV lower to count, and one with a carrier trapped elsewhere 0.5 eV. Charges that weren't tried can be lower, as the film itself can trap further carriers. A bond is any contact within 0.45 Å of the covalent radii's sum that no third atom bridges at over 80°. Formation energies have the Fermi level at the method's own valence edge, and exchange atoms with bcc Na. They leave out what the glass itself gained, where undoing the defect shows a gain. If the Na held all the change, its formal valence would be the charge.", "charges_tried": ["+1", "0"], "sites": 6, "levels": [{"charges": "+1/0", "above_valence_edge_in_hse06_ev": {"mean": 3.07, "standard_deviation": 0.23, "sites": 6}, "below_conduction_edge_in_hse06_ev": {"mean": 0.45, "standard_deviation": 0.17, "sites": 6}, "above_valence_edge_by_site_in_hse06_ev": [3.14, 2.94, 3.03, 3.43, 2.75, 3.12], "above_valence_edge_where_all_carriers_are_on_or_beside_the_defect_in_hse06_ev": {"mean": 3.12, "sites": 1}, "above_valence_edge_in_r2scan_ev": {"mean": 2.41, "standard_deviation": 0.22, "sites": 6}, "notes_on_hse06": ["At 5 of the 6 sites a carrier lies mainly on the film's atoms beyond the defect's first neighbours at charge 0, in a trap that the film has anyway or that the defect made.", "At 1 of the 6 sites the spin changes on the atoms beside the Na, and hardly on the Na itself."]}], "vertical_levels": [{"from_charge": "0", "to_charge": "+1", "above_valence_edge_in_hse06_ev": {"mean": 0.75, "sites": 1}, "below_conduction_edge_in_hse06_ev": {"mean": 2.72, "sites": 1}, "above_valence_edge_by_site_in_hse06_ev": [null, null, null, null, null, 0.75], "notes_on_hse06": ["At 5 of the 6 sites there is no value, as a carrier lay away from the defect, the orbital nearest the gap wasn't the defect's, the changed state wasn't found on it, or a calculation failed. The mean leaves such sites out."]}], "states_in_hse06": [{"charge": "+1", "sites_where_it_is_the_lowest_of_the_charges_tried_somewhere_in_the_gap": 6, "sites_by_unpaired_electrons": {"0": 6}, "bonds_of_the_added_Na": {"N": {"mean_number": 5.8, "mean_length_angstrom": 2.48}, "Al": {"mean_number": 0.2, "mean_length_angstrom": 2.68}}, "formation_energy_in_r2scan_ev": {"mean": -0.31, "standard_deviation": 0.49, "sites": 6}}, {"charge": "0", "sites_by_where_its_carriers_lie": {"some trapped elsewhere in the film": 5, "on or beside the defect": 1}, "sites_where_it_is_the_lowest_of_the_charges_tried_somewhere_in_the_gap": 6, "sites_by_unpaired_electrons": {"1": 6}, "sites_by_element_with_most_spin": {"Al": 6}, "the_guests_spin_and_bonds_are_of": "the 1 of these sites with no carrier elsewhere", "spin_on_the_added_Na_where_the_state_has_unpaired_electrons": {"mean": 0.07, "sites": 1}, "bonds_of_the_added_Na": {"N": {"mean_number": 5.0, "mean_length_angstrom": 2.46}, "Al": {"mean_number": 1.0, "mean_length_angstrom": 2.47}}, "formation_energy_in_r2scan_ev": {"mean": 2.1, "standard_deviation": 0.51, "sites": 6}}], "film": {"cells": 6, "atoms_in_a_cell": {"Al": 54, "N": 54}, "atoms_of_all_its_cells_by_number_of_bonds_in_r2scan": {"Al": {"3": 6, "4": 301, "5": 17}, "N": {"3": 14, "4": 291, "5": 19}}, "density_in_r2scan_rvv10_g_per_cm3": 3.12, "static_dielectric_constant_in_r2scan": 9.81, "electronic_dielectric_constant_in_r2scan": 4.37, "gap_in_hse06_ev": 3.52, "gap_in_r2scan_ev": 2.77, "cells_found_to_trap_one_hole_stably_with_nothing_added_in_hse06": "6 of 6", "level_of_that_hole_above_valence_edge_in_hse06_ev": {"mean": 0.6, "standard_deviation": 0.09, "sites": 6}, "cells_found_to_trap_one_electron_stably_with_nothing_added_in_hse06": "5 of 6", "level_of_that_electron_above_valence_edge_in_hse06_ev": {"mean": 3.32, "standard_deviation": 0.23, "sites": 6}}, "run_times": ["a batch of r²SCAN relaxations in our DFT code, 51 runs (108 to 109 atoms): 9 to 528 s each on 16 vCPUs (AMD EPYC).", "a batch of r²SCAN single points in our DFT code, 6 runs (108 atoms): 7 to 10 s each on 16 vCPUs (AMD EPYC).", "a batch of HSE06 relaxations in our DFT code, 25 runs (108 to 109 atoms): 33 to 365 s each on 16 vCPUs (AMD EPYC).", "a batch of HSE06 single points in our DFT code, 7 runs (108 to 109 atoms): 16 to 46 s each on 16 vCPUs (AMD EPYC)."]}